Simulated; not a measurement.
{"formula": "AgGaP2S6", "space_group": "C2", "property": "one free layer's structure and bands, and the energy to peel it off the crystal", "method": {"name": "r²SCAN+rVV10, with HSE06 for the gap that is marked so", "program": "dft", "known_error": "In our tests its exfoliation energies lay within the wide scatter of measurements for three crystals and 35% under the one measurement for a fourth, the gaps of 11 monolayers were on average a fifth narrower than tunnelling spectra give on a substrate (which itself narrows them), and the ionisation energies of three dichalcogenides were within 0.15 eV of the usual values on a substrate, so that with the narrow gaps their affinities came out 0.4 to 0.6 eV too large, while wide-gap BN's ionisation energy was 1.5 eV too small. Those tests were all without HSE06."}, "notes": ["The layer's values leave out spin–orbit coupling.", "The shortest contact between the crystal's layers is S–S.", "The layer was relaxed with about 14 Å of vacuum between its images, keeping its symmetry, and wasn't tested for distortions or unstable vibrations. Its cell is converged to about 0.3% by its stress, with any steps made between relaxations in fixed cells.", "The space group and the ground state are the bulk crystal's, as are the sizes of the errors in the later notes, though their warnings about the method hold for the layer too.", "The remaining notes are on the crystal's structure and ground state.", "r²SCAN+rVV10 puts Cu's and Ag's filled d levels too high, so such a compound's gap is typically 0.6 to 1.1 eV too narrow, and can close."], "caution": "Some of these results are doubtful; see the notes after them.", "structure": {"free_layer": {"layer_group_in_its_standard_setting": "p312", "cell": {"a": 6.045, "b": 6.045, "gamma": 120.0}, "columns": ["element", "x", "y", "height_Å"], "atoms": [["Ag", 0.6667, 0.3333, 0.0], ["Ga", 0.3333, 0.6667, 0.0], ["P", 0.0, 0.0, -1.106], ["P", 0.0, 0.0, 1.106], ["S", 0.0344, 0.3406, -1.636], ["S", 0.3063, 0.9656, -1.636], ["S", 0.6594, 0.6937, -1.636], ["S", 0.0344, 0.6937, 1.636], ["S", 0.3063, 0.3406, 1.636], ["S", 0.6594, 0.9656, 1.636]], "relaxed_in": "r²SCAN+rVV10"}, "bulk_crystal": {"cell": {"a": 6.043, "b": 10.476, "c": 6.781, "beta": 106.72}, "sites": [["Ag", "2a", 0, 0, 0], ["Ga", "2a", 0, 0.6658, 0], ["P", "4c", 0.0554, 0.3333, 0.1706], ["S", "4c", 0.2174, 0.5035, 0.2537], ["S", "4c", 0.2316, 0.6796, 0.7493], ["S", "4c", 0.2431, 0.3163, 0.7492]], "relaxed_in": "r²SCAN+rVV10", "starting_structure": "a calculated one, made by putting other elements into a structure from the Materials Project or the Crystallography Open Database and relaxing it with the learned potential PET-OMat"}}, "values": {"exfoliation_energy_meV_per_Å2": 16.8, "exfoliation_energy_meV_per_atom": 53, "layer_band_gap_eV": 1.72, "layer_gap_is_direct": false, "layer_least_direct_gap_eV": 1.9, "layer_valence_top_at": "K", "layer_conduction_bottom_at": "Γ", "layer_band_gap_hse06_eV": 2.41, "layer_ionisation_energy_eV": 6.04, "layer_electron_affinity_eV": 4.32, "layer_magnetic_order": "none", "layer_thickness_between_outermost_nuclei_Å": 3.27, "layer_strain_when_freed_percent": 0.0, "layer_spacing_in_the_crystal_Å": 6.49, "shortest_contact_between_layers_Å": 3.71}, "ground_state": {"method": "r²SCAN+rVV10", "program": "dft", "energy_above_hull_meV_per_atom": 18, "magnetic_order": "none"}, "notes_on_the_results": {"notes": ["Where the edges lie is less sure than the gap, since other valleys may come close.", "In HSE06, by the DFT code, at the same positions and without spin–orbit coupling, the layer's gap is 2.41 eV, indirect by 0.23 eV. The crystal's gap in HSE06 is 2.00 eV.", "The remaining notes are on the crystal's structure and ground state.", "The crystal lies 18 meV per atom above another structure of this formula, one built by analogy with a form of AgGaP₂Se₆, in space group Pbca."]}, "run_times": {"this_property": ["r²SCAN+rVV10 single point, 9 runs (10 atoms): from 8 s (16 k-points, cell with vacuum) to 13 s (80 k-points) on 4 vCPUs (AMD EPYC), summing to 94 s.", "r²SCAN+rVV10 relaxation in a fixed cell, 2 runs (10 atoms, 16 k-points, cell with vacuum): 12 s (4 steps) and 14 s (5 steps) on 4 vCPUs (AMD EPYC).", "r²SCAN+rVV10 single point with band energies, 2 runs (10 atoms, 16 k-points, cell with vacuum): 15 s (bands at 18 k-points) and 17 s (bands at 17 k-points) on 4 vCPUs (AMD EPYC).", "HSE06 single point with band energies, 2 runs (10 atoms, bands at 4 k-points): 21 s (80 k-points) and 50 s (32 k-points, cell with vacuum) on 16 vCPUs (AMD EPYC).", "Together these used 29 vCPU-minutes."]}}